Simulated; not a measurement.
{"formula": "Zr6IrPd", "space_group": "I4/mmm", "property": "electric field gradients and quadrupole couplings", "method": {"name": "r²SCAN", "program": "our DFT code", "known_error": "These runs use's own PAW data, which differ from the ground state's."}, "notes": ["The gradients are for atoms at rest. Vzz is the tensor's principal value of largest size. A coupling is the size of eQVzz/h, for the isotope's tabulated quadrupole moment Q (Stone, IAEA, INDC(NDS)-0833, 2021). A site's number counts its element's sites in the structure's order.", "Spin–orbit coupling is left out, which can move the gradients at and beside Ir. In our tests it moved some heavy elements' by next to nothing, and Bi's in Bi₂Se₃ by over half."], "caution": "Some of these results are doubtful; see the notes after them.", "structure": {"cell": {"a": 4.7, "c": 14.849}, "sites": [["Zr", "4e", 0, 0, 0.2495], ["Zr", "8g", 0, 0.5, 0.1102], ["Ir", "2a", 0, 0, 0], ["Pd", "2b", 0, 0, 0.5]], "relaxed_in": "r²SCAN", "starting_structure": "a calculated one from the Alexandria database"}, "values": {"sites": {"Zr1": {"Vzz_1e21_V_per_m2": 5.35, "asymmetry": 0.0, "isotope": "91Zr", "quadrupole_coupling_size_MHz": 22.8, "highest_NQR_line_MHz": 6.83}, "Zr2": {"Vzz_1e21_V_per_m2": -1.8, "asymmetry": 0.72, "isotope": "91Zr", "quadrupole_coupling_size_MHz": 7.67, "highest_NQR_line_MHz": 2.13}, "Ir": {"Vzz_1e21_V_per_m2": -14.8, "asymmetry": 0.0, "Vzz_axis": "along c", "isotope": "191Ir", "quadrupole_coupling_size_MHz": 292, "highest_NQR_line_MHz": 146}, "Pd": {"Vzz_1e21_V_per_m2": -5.84, "asymmetry": 0.0, "isotope": "105Pd", "quadrupole_coupling_size_MHz": 93.2, "highest_NQR_line_MHz": 28.0}}}, "ground_state": {"method": "r²SCAN", "program": "our DFT code", "energy_above_hull_meV_per_atom": 43, "magnetic_order": "none"}, "notes_on_the_results": {"notes": ["By Löwdin's projections in our DFT code, Ir's d orbitals hold 8.04 electrons, and dxy + dx²−y² − (dxz + dyz)/2 − dz² is +0.06, with z along the axis of Vzz. These counts move charge from anions to cations, so they compare only between sites with like neighbours, and to about 0.03 electron. A positive imbalance makes Vzz more positive, but uneven p orbitals, which aren't counted, often outweigh it.", "The gradient at Pd is what is left of large parts that cancel. In our repeats of gradients over 0.3 × 10²¹ V/m² that passed our other checks, our DFT code's and VASP's sizes differed by over a quarter at 3 of 36 sites of Pd.", "The gradient at Ir is less sure than the known error says.", "At Zr1, Zr2 and Pd, a coarser mesh of k-points may change the gradient by up to a quarter, or by 0.04 × 10²¹ V/m² where it is small."]}, "run_times": {"this_property": ["Our DFT code, r²SCAN single point with electric field gradients (8 atoms, 2,700 k-points): 56 s on 4 vCPUs (Intel Xeon).", "Our DFT code, r²SCAN single point with electric field gradients on a coarser k-mesh as a check (8 atoms, 1,125 k-points): 48 s on 4 vCPUs (Intel Xeon).", "Our DFT code, r²SCAN single point (8 atoms, 576 k-points): 16 s on 4 vCPUs (AMD EPYC).", "Together these used 8.0 vCPU-minutes."]}}